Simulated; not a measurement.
{"formula": "La2Mg17", "space_group": "P6_3/mmc", "property": "relaxed structure and formation energy", "method": {"name": "r²SCAN", "program": "dft", "known_error": "On alloys and other crystals with few anions or none in our tests, it missed measured formation enthalpies by 0.05 eV per atom and volumes by 1.5% on average. Its competing phases and elements may have used one too. Put on one zero, their energies agreed within 0.13 meV per atom in nine of ten, but about one magnetic run in fifty ended in another state."}, "notes": ["A learned potential took the relaxation's first steps, and DFT finished it. No distortion of lower symmetry was looked for, except any that an order of spins or orbitals brings, so the crystal may be unstable against one.", "The hull is built from a list of measured and predicted phases of these elements, in the same method. Most of those were relaxed by a learned potential and then loosely by DFT, which in a few left the potential's cell as it was.", "The states at the Fermi level are averaged over about 0.1 eV.", "A label such as La1 counts that element's sites, in the structure's order.", "The formation energy is relative to double hcp La and hcp Mg."], "structure": {"cell": {"a": 10.345, "c": 10.146}, "sites": [["La", "2b", 0, 0, 0.25], ["La", "2c", "1/3", "2/3", 0.25], ["Mg", "4f", "1/3", "2/3", 0.6015], ["Mg", "6g", 0.5, 0, 0], ["Mg", "12j", 0.3658, 0.0373, 0.25], ["Mg", "12k", 0.1628, 0.3256, 0.0214]], "relaxed_in": "r²SCAN", "before_relaxation": {"source": "a calculated one from the Materials Project", "space_group": "P6_3/mmc", "cell": {"a": 10.312, "c": 10.153}, "sites": [["La", "2b", 0, 0, 0.25], ["La", "2c", "1/3", "2/3", 0.25], ["Mg", "4f", "1/3", "2/3", 0.6017], ["Mg", "6g", 0.5, 0, 0], ["Mg", "12j", 0.3642, 0.0359, 0.25], ["Mg", "12k", 0.1625, 0.325, 0.0216]]}}, "values": {"formation_energy_eV_per_atom": -0.093, "energy_above_hull_meV_per_atom": 0, "cohesive_energy_eV_per_atom": 2.04, "band_gap_eV": 0.0, "states_at_fermi_level_per_eV_per_atom": 0.43, "unenhanced_sommerfeld_coefficient_mJ_per_K2_per_mol_of_atoms": 1.01, "density_g_per_cm3": 2.44, "volume_Å3_per_atom": 24.74, "magnetic_order": "none", "dimensions_of_bonding": 3, "is_polar": false, "nearest_neighbours_Å": {"Mg–Mg": 2.95, "La–Mg": 3.57}, "neighbours": {"La1": "18 Mg (6 at 3.61, 6 at 3.73 and 6 at 4.01 Å)", "La2": "20 Mg at 3.57 to 3.92 Å", "Mg1": "13 Mg at 3.01 to 3.44 Å and 1 La at 3.57 Å", "Mg2": "10 Mg (4 at 3.01, 4 at 3.03 and 2 at 3.16 Å) and 2 La at 3.92 Å [icosahedron]", "Mg3": "10 Mg at 3.01 to 3.44 Å and 2 La at 3.61 and 3.68 Å", "Mg4": "9 Mg at 2.95 to 3.30 Å and 3 La (1 at 3.73, 1 at 3.84 and 1 at 4.01 Å) [distorted icosahedron]"}, "lowest_mixture_of_other_formulas": [{"formula": "La5Mg41", "space_group": "I4/m", "share_of_atoms": 0.892, "formation_energy_eV_per_atom": -0.087, "structure_is_from": "the Materials Project"}, {"formula": "LaMg12", "space_group": "I4/mmm", "share_of_atoms": 0.108, "formation_energy_eV_per_atom": -0.069, "structure_is_from": "the Materials Project"}], "energy_above_that_mixture_meV_per_atom": -8}, "measured": ["Measured at an unlisted temperature: a = 10.360 Å and c = 10.240 Å (Weibke and Schmidt, Zeitschrift für Elektrochemie und angewandte physikalische Chemie, 1940; COD 1523594). Cells that old were often given in kX units, and so may be 0.2% too short. The relaxed volume is 1.2% smaller. Only the cell is compared, since that entry's coordinates are uncertain.", "Measured: volume 25.05 Å³/atom (diffraction)."], "notes_on_the_results": {"notes": ["Another structure of this formula, one built by analogy with a form of La₂Zn₁₇, in space group R-3m, is level with the crystal, and has nearly the same volume.", "The relaxed crystal is itself among the listed phases, one from the Materials Project, and the Materials Project or the COD lists a sample in its space group.", "No moments survive from a start with parallel spins."]}, "run_times": {"relaxation_and_ground_state": ["The learned potential PET-MAD, first guess at the structure, which DFT may not use (38 atoms): 13 s on 4 vCPUs (Intel Xeon).", "r²SCAN single point, 4 runs (38 atoms): from 18 s (5×5×5 k-mesh) to 32 s (4×4×4 k-mesh, light settings) on 16 vCPUs, summing to 1.8 min.", "r²SCAN relaxation (38 atoms, 4×4×4 k-mesh, 4 steps): 24 s on 16 vCPUs (AMD EPYC).", "r²SCAN single point with band energies (38 atoms, 4×4×4 k-mesh, bands at 56 k-points): 46 s on 16 vCPUs (AMD EPYC).", "Together these used 49 vCPU-minutes."]}}